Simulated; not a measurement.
{"material": "amorphous Hf₂La₂O₇ on GaN", "family": "amorphous insulators on GaN and silicon carbide", "design": {"channel": "GaN", "host": "Hf", "guest": "La", "share": 0.5, "nitrogen": 0}, "what": "one periodic stack of partly crystallised Hf₂La₂O₇ and GaN(0001), with two interfaces", "formula": "Ga120Hf18La18H18N120O72", "method": "Quenched from the melt with the learned potential PET-MAD, and partly relaxed in r²SCAN with the channel's inner planes held. The barriers use this stack's line-up, HSE06 edges for the channel, and dielectric-dependent PBE0 edges for the vibrating glass. The channel is two mirrored halves, whose backs are capped with hydrogen and face each other across a gap.", "check_against_measurements": {"summary": "Barriers for holes were compared with 18 photoemission values from three groups, mostly of simple oxides on GaN. A change of insulator within one group's values was 0.63 eV off, against 1.03 eV for predicting no change, but among the metal oxides alone it was hardly better than predicting no change. Barriers for electrons failed the same check (1.6 eV off, no better than no change), and oxynitrides, the interface's own dipole and the other properties are unchecked.", "properties": {"barrier for holes": {"bar": "missed, with an error in a change of 0.63 eV, where 0.5 was allowed and predicting no change gives 1.03", "least_change_taken_as_resolved": "0.65 eV"}}, "failed": {"barrier for electrons": "an error in a change of 1.63 eV, against a bar of 0.50 and 1.60 for predicting no change"}}, "known_limit": "Against 12 measured cases on GaN and SiC, ten of this method's conduction edges were within about 0.8 eV, as often high as low. MgO's was about 3 eV too low, and that of an oxide of Al and Ti 1.5 eV too high. So a change in the barrier for electrons between insulators was no better than predicting none.", "caveats": ["By our own rule, a cell is partly crystallised if its cations' strongest Bragg peak is over half a perfect crystal's. Glassy ones have 0.15 to 0.4 of it, and some lie between.", "The hybrid's gaps of these glasses can miss those of real films by about 2 eV either way. Silica's is 9.9 eV against a measured 8.9 (Afanas'ev and Stesmans, 2000), and MgO's barriers on GaN are 2.3 eV for holes and 0.1 for electrons, against a measured 1.2 and 2.8 (Supardan and colleagues, 2019)."], "against_photoemission": "This very pair wasn't compared. In the check's HfO₂ on GaN, the barrier for holes is 0.31 eV above the median of 2 series of measurements (whose values span 1.3 eV). In the check's La₂O₃ on GaN, the barrier for holes is 0.97 eV below one group's measured value. This design may miss by another amount.", "quench_ps": 13.8, "partly_crystallised": true, "strongest_bragg_peak_of_the_cations": 0.509, "barriers_ev": {"electrons": 1.356, "holes": 1.259}, "r2scan_gap_at_one_k_point_ev": 2.076, "largest_force_left_ev_angstrom": 0.235, "structure_from_learned_potential": {"lattice_angstrom": [[9.567, 5.524, 0.0], [-9.567, 5.524, 0.0], [0.0, 0.0, 45.857]], "sites_fractional": [["Ga", 0.9947, 0.4962, 0.6131], ["Ga", 0.1588, 0.826, 0.6114], ["Ga", 0.9956, 0.9954, 0.6117], ["Ga", 0.1646, 0.3238, 0.6121], ["Ga", 0.329, 0.6657, 0.6116], ["Ga", 0.3269, 0.1543, 0.6126], ["Ga", 0.4931, 0.4966, 0.6015], ["Ga", 0.6618, 0.8331, 0.6124], ["Ga", 0.4921, 0.9933, 0.6135], ["Ga", 0.6593, 0.3309, 0.6119], ["Ga", 0.8211, 0.6585, 0.6117], ["Ga", 0.8298, 0.1627, 0.613], ["N", 0.1608, 0.6608, 0.5975], ["N", 0.328, 0.9923, 0.5974], ["N", 0.164, 0.1593, 0.5976], ["N", 0.325, 0.4953, 0.597], ["N", 0.4968, 0.8312, 0.5979], ["N", 0.4895, 0.3262, 0.5972], ["N", 0.6596, 0.6663, 0.5967], ["N", 0.8298, 0.9967, 0.5978], ["N", 0.661, 0.1624, 0.5991], ["N", 0.8276, 0.4948, 0.5978], ["N", 0.9905, 0.8264, 0.5983], ["N", 0.9988, 0.3294, 0.5993], ["Ga", 0.1654, 0.6658, 0.5554], ["Ga", 0.3331, 0.9987, 0.5553], ["Ga", 0.1666, 0.1656, 0.5553], ["Ga", 0.3295, 0.4996, 0.554], ["Ga", 0.4999, 0.8337, 0.5555], ["Ga", 0.4988, 0.3297, 0.554], ["Ga", 0.6686, 0.6696, 0.5539], ["Ga", 0.8333, 0.0002, 0.5554], ["Ga", 0.666, 0.1653, 0.5561], ["Ga", 0.8332, 0.4993, 0.5555], ["Ga", 0.9993, 0.8329, 0.5555], ["Ga", 0.9994, 0.3329, 0.5561], ["N", 0.0, 0.5, 0.5413], ["N", 0.1667, 0.8333, 0.5413], ["N", 0.0, 0.0, 0.5413], ["N", 0.1667, 0.3333, 0.5413], ["N", 0.3333, 0.6667, 0.5413], ["N", 0.3333, 0.1667, 0.5413], ["N", 0.5, 0.5, 0.5413], ["N", 0.6667, 0.8333, 0.5413], ["N", 0.5, 0.0, 0.5413], ["N", 0.6667, 0.3333, 0.5413], ["N", 0.8333, 0.6667, 0.5413], ["N", 0.8333, 0.1667, 0.5413], ["Ga", 0.0, 0.5, 0.4986], ["Ga", 0.1667, 0.8333, 0.4986], ["Ga", 0.0, 0.0, 0.4986], ["Ga", 0.1667, 0.3333, 0.4986], ["Ga", 0.3333, 0.6667, 0.4986], ["Ga", 0.3333, 0.1667, 0.4986], ["Ga", 0.5, 0.5, 0.4986], ["Ga", 0.6667, 0.8333, 0.4986], ["Ga", 0.5, 0.0, 0.4986], ["Ga", 0.6667, 0.3333, 0.4986], ["Ga", 0.8333, 0.6667, 0.4986], ["Ga", 0.8333, 0.1667, 0.4986], ["N", 0.1667, 0.6667, 0.4846], ["N", 0.3333, 1.0, 0.4846], ["N", 0.1667, 0.1667, 0.4846], ["N", 0.3333, 0.5, 0.4846], ["N", 0.5, 0.8333, 0.4846], ["N", 0.5, 0.3333, 0.4846], ["N", 0.6667, 0.6667, 0.4846], ["N", 0.8333, 1.0, 0.4846], ["N", 0.6667, 0.1667, 0.4846], ["N", 0.8333, 0.5, 0.4846], ["N", 0.0, 0.8333, 0.4846], ["N", 1.0, 0.3333, 0.4846], ["Ga", 0.1667, 0.6667, 0.4419], ["Ga", 0.3333, 1.0, 0.4419], ["Ga", 0.1667, 0.1667, 0.4419], ["Ga", 0.3333, 0.5, 0.4419], ["Ga", 0.5, 0.8333, 0.4419], ["Ga", 0.5, 0.3333, 0.4419], ["Ga", 0.6667, 0.6667, 0.4419], ["Ga", 0.8333, 1.0, 0.4419], ["Ga", 0.6667, 0.1667, 0.4419], ["Ga", 0.8333, 0.5, 0.4419], ["Ga", 0.0, 0.8333, 0.4419], ["Ga", 1.0, 0.3333, 0.4419], ["N", 0.0, 0.5, 0.428], ["N", 0.1667, 0.8333, 0.428], ["N", 0.0, 0.0, 0.428], ["N", 0.1667, 0.3333, 0.428], ["N", 0.3333, 0.6667, 0.428], ["N", 0.3333, 0.1667, 0.428], ["N", 0.5, 0.5, 0.428], ["N", 0.6667, 0.8333, 0.428], ["N", 0.5, 0.0, 0.428], ["N", 0.6667, 0.3333, 0.428], ["N", 0.8333, 0.6667, 0.428], ["N", 0.8333, 0.1667, 0.428], ["Ga", 0.0, 0.5, 0.3853], ["Ga", 0.1667, 0.8333, 0.3853], ["Ga", 0.0, 0.0, 0.3853], ["Ga", 0.1667, 0.3333, 0.3853], ["Ga", 0.3333, 0.6667, 0.3853], ["Ga", 0.3333, 0.1667, 0.3853], ["Ga", 0.5, 0.5, 0.3853], ["Ga", 0.6667, 0.8333, 0.3853], ["Ga", 0.5, 0.0, 0.3853], ["Ga", 0.6667, 0.3333, 0.3853], ["Ga", 0.8333, 0.6667, 0.3853], ["Ga", 0.8333, 0.1667, 0.3853], ["N", 0.1667, 0.6667, 0.3713], ["N", 0.3333, 1.0, 0.3713], ["N", 0.1667, 0.1667, 0.3713], ["N", 0.3333, 0.5, 0.3713], ["N", 0.5, 0.8333, 0.3713], ["N", 0.5, 0.3333, 0.3713], ["N", 0.6667, 0.6667, 0.3713], ["N", 0.8333, 1.0, 0.3713], ["N", 0.6667, 0.1667, 0.3713], ["N", 0.8333, 0.5, 0.3713], ["N", 0.0, 0.8333, 0.3713], ["N", 1.0, 0.3333, 0.3713], ["H", 0.3333, 1.0, 0.3491], ["H", 0.1667, 0.1667, 0.3491], ["H", 0.3333, 0.5, 0.3491], ["H", 0.5, 0.8333, 0.3491], ["H", 0.6667, 0.6667, 0.3491], ["H", 0.6667, 0.1667, 0.3491], ["H", 0.8333, 0.5, 0.3491], ["H", 0.0, 0.8333, 0.3491], ["H", 1.0, 0.3333, 0.3491], ["Ga", 0.0096, 0.5021, 0.001], ["Ga", 0.167, 0.8322, 0.9983], ["Ga", 0.9995, 0.0002, 0.0009], ["Ga", 0.1708, 0.3328, 0.0021], ["Ga", 0.3397, 0.6669, 0.9968], ["Ga", 0.3305, 0.1637, 0.9998], ["Ga", 0.5086, 0.5028, 0.0], ["Ga", 0.6727, 0.8332, 0.0005], ["Ga", 0.4988, 0.9997, 0.9983], ["Ga", 0.6618, 0.3285, 0.001], ["Ga", 0.8385, 0.6566, 0.0006], ["Ga", 0.835, 0.1693, 0.0006], ["N", 0.1753, 0.6717, 0.0132], ["N", 0.3326, 0.998, 0.0131], ["N", 0.1674, 0.1636, 0.0148], ["N", 0.3391, 0.5026, 0.0132], ["N", 0.503, 0.8341, 0.0124], ["N", 0.4968, 0.3303, 0.0139], ["N", 0.6749, 0.6671, 0.0144], ["N", 0.836, 0.0031, 0.0143], ["N", 0.6653, 0.1632, 0.0137], ["N", 0.8347, 0.4894, 0.0148], ["N", 0.0012, 0.8322, 0.0131], ["N", 0.0036, 0.3331, 0.0148], ["Ga", 0.1687, 0.6681, 0.0561], ["Ga", 0.3332, 0.9994, 0.0561], ["Ga", 0.1671, 0.1661, 0.0571], ["Ga", 0.3346, 0.5015, 0.0562], ["Ga", 0.4999, 0.8334, 0.0557], ["Ga", 0.4992, 0.333, 0.0567], ["Ga", 0.6679, 0.6668, 0.0567], ["Ga", 0.8337, 0.0005, 0.0568], ["Ga", 0.6663, 0.1659, 0.0565], ["Ga", 0.8335, 0.4984, 0.057], ["Ga", 0.0005, 0.8331, 0.0562], ["Ga", 0.0002, 0.3333, 0.057], ["N", 0.0, 0.5, 0.0706], ["N", 0.1667, 0.8333, 0.0706], ["N", 0.0, 0.0, 0.0706], ["N", 0.1667, 0.3333, 0.0706], ["N", 0.3333, 0.6667, 0.0706], ["N", 0.3333, 0.1667, 0.0706], ["N", 0.5, 0.5, 0.0706], ["N", 0.6667, 0.8333, 0.0706], ["N", 0.5, 0.0, 0.0706], ["N", 0.6667, 0.3333, 0.0706], ["N", 0.8333, 0.6667, 0.0706], ["N", 0.8333, 0.1667, 0.0706], ["Ga", 0.0, 0.5, 0.1133], ["Ga", 0.1667, 0.8333, 0.1133], ["Ga", 0.0, 0.0, 0.1133], ["Ga", 0.1667, 0.3333, 0.1133], ["Ga", 0.3333, 0.6667, 0.1133], ["Ga", 0.3333, 0.1667, 0.1133], ["Ga", 0.5, 0.5, 0.1133], ["Ga", 0.6667, 0.8333, 0.1133], ["Ga", 0.5, 0.0, 0.1133], ["Ga", 0.6667, 0.3333, 0.1133], ["Ga", 0.8333, 0.6667, 0.1133], ["Ga", 0.8333, 0.1667, 0.1133], ["N", 0.1667, 0.6667, 0.1272], ["N", 0.3333, 1.0, 0.1272], ["N", 0.1667, 0.1667, 0.1272], ["N", 0.3333, 0.5, 0.1272], ["N", 0.5, 0.8333, 0.1272], ["N", 0.5, 0.3333, 0.1272], ["N", 0.6667, 0.6667, 0.1272], ["N", 0.8333, 1.0, 0.1272], ["N", 0.6667, 0.1667, 0.1272], ["N", 0.8333, 0.5, 0.1272], ["N", 0.0, 0.8333, 0.1272], ["N", 1.0, 0.3333, 0.1272], ["Ga", 0.1667, 0.6667, 0.1699], ["Ga", 0.3333, 1.0, 0.1699], ["Ga", 0.1667, 0.1667, 0.1699], ["Ga", 0.3333, 0.5, 0.1699], ["Ga", 0.5, 0.8333, 0.1699], ["Ga", 0.5, 0.3333, 0.1699], ["Ga", 0.6667, 0.6667, 0.1699], ["Ga", 0.8333, 1.0, 0.1699], ["Ga", 0.6667, 0.1667, 0.1699], ["Ga", 0.8333, 0.5, 0.1699], ["Ga", 0.0, 0.8333, 0.1699], ["Ga", 1.0, 0.3333, 0.1699], ["N", 0.0, 0.5, 0.1839], ["N", 0.1667, 0.8333, 0.1839], ["N", 0.0, 0.0, 0.1839], ["N", 0.1667, 0.3333, 0.1839], ["N", 0.3333, 0.6667, 0.1839], ["N", 0.3333, 0.1667, 0.1839], ["N", 0.5, 0.5, 0.1839], ["N", 0.6667, 0.8333, 0.1839], ["N", 0.5, 0.0, 0.1839], ["N", 0.6667, 0.3333, 0.1839], ["N", 0.8333, 0.6667, 0.1839], ["N", 0.8333, 0.1667, 0.1839], ["Ga", 0.0, 0.5, 0.2265], ["Ga", 0.1667, 0.8333, 0.2265], ["Ga", 0.0, 0.0, 0.2265], ["Ga", 0.1667, 0.3333, 0.2265], ["Ga", 0.3333, 0.6667, 0.2265], ["Ga", 0.3333, 0.1667, 0.2265], ["Ga", 0.5, 0.5, 0.2265], ["Ga", 0.6667, 0.8333, 0.2265], ["Ga", 0.5, 0.0, 0.2265], ["Ga", 0.6667, 0.3333, 0.2265], ["Ga", 0.8333, 0.6667, 0.2265], ["Ga", 0.8333, 0.1667, 0.2265], ["N", 0.1667, 0.6667, 0.2405], ["N", 0.3333, 1.0, 0.2405], ["N", 0.1667, 0.1667, 0.2405], ["N", 0.3333, 0.5, 0.2405], ["N", 0.5, 0.8333, 0.2405], ["N", 0.5, 0.3333, 0.2405], ["N", 0.6667, 0.6667, 0.2405], ["N", 0.8333, 1.0, 0.2405], ["N", 0.6667, 0.1667, 0.2405], ["N", 0.8333, 0.5, 0.2405], ["N", 0.0, 0.8333, 0.2405], ["N", 1.0, 0.3333, 0.2405], ["H", 0.3333, 1.0, 0.2627], ["H", 0.1667, 0.1667, 0.2627], ["H", 0.3333, 0.5, 0.2627], ["H", 0.5, 0.8333, 0.2627], ["H", 0.6667, 0.6667, 0.2627], ["H", 0.6667, 0.1667, 0.2627], ["H", 0.8333, 0.5, 0.2627], ["H", 0.0, 0.8333, 0.2627], ["H", 1.0, 0.3333, 0.2627], ["O", 0.1293, 0.1476, 0.9075], ["Hf", 0.2939, 0.9289, 0.6806], ["O", 0.4904, 0.0137, 0.9575], ["La", 0.5961, 0.918, 0.9286], ["O", 0.7038, 0.4655, 0.7793], ["O", 0.3552, 0.6692, 0.9557], ["O", 0.1369, 0.4166, 0.7305], ["Hf", 0.8342, 0.9894, 0.677], ["O", 0.3377, 0.6554, 0.6506], ["O", 0.8523, 0.616, 0.9623], ["O", 0.6141, 0.3237, 0.6501], ["O", 0.6598, 0.2842, 0.8504], ["O", 0.0489, 0.2291, 0.7743], ["O", 0.6729, 0.8455, 0.6528], ["Hf", 0.1838, 0.152, 0.6783], ["O", 0.4961, 0.0047, 0.7848], ["O", 0.7958, 0.8577, 0.8533], ["O", 0.113, 0.0603, 0.8521], ["La", 0.8296, 0.6661, 0.8047], ["O", 0.8241, 0.8319, 0.7025], ["O", 0.1729, 0.3157, 0.9623], ["O", 0.2749, 0.657, 0.7947], ["O", 0.0883, 0.3764, 0.9142], ["Hf", 0.295, 0.2023, 0.8766], ["O", 0.5908, 0.9792, 0.8547], ["O", 0.1991, 0.3148, 0.6519], ["Hf", 0.7777, 0.4754, 0.8653], ["O", 0.5532, 0.6735, 0.9048], ["O", 0.8898, 0.3715, 0.8808], ["La", 0.1957, 0.6768, 0.9266], ["O", 0.9897, 0.4975, 0.6532], ["O", 0.9729, 0.8699, 0.9064], ["O", 0.6678, 0.5501, 0.8437], ["O", 0.3137, 0.1417, 0.9583], ["O", 0.943, 0.1766, 0.8534], ["O", 0.6961, 0.8439, 0.961], ["La", 0.4916, 0.7896, 0.6896], ["La", 0.7888, 0.9802, 0.8102], ["Hf", 0.956, 0.3082, 0.7984], ["O", 0.4196, 0.5683, 0.6977], ["O", 0.0086, 0.0216, 0.9594], ["La", 0.1419, 0.6435, 0.7507], ["O", 0.447, 0.3083, 0.9067], ["Hf", 0.9465, 0.9989, 0.8785], ["O", 0.4639, 0.0054, 0.7099], ["O", 0.8773, 0.3519, 0.7123], ["O", 0.7741, 0.5274, 0.9051], ["O", 0.3, 0.0326, 0.9029], ["Hf", 0.7795, 0.4341, 0.7421], ["La", 0.5543, 0.2274, 0.8013], ["O", 0.6315, 0.3053, 0.96], ["La", 0.1728, 0.484, 0.68], ["Hf", 0.4819, 0.1726, 0.9335], ["O", 0.2693, 0.8535, 0.8425], ["Hf", 0.9396, 0.2329, 0.7331], ["O", 0.0428, 0.5168, 0.9614], ["O", 0.7394, 0.0512, 0.7081], ["O", 0.6312, 0.233, 0.7464], ["O", 0.3403, 0.2839, 0.7033], ["La", 0.9759, 0.8973, 0.7368], ["O", 0.1799, 0.5946, 0.8713], ["O", 0.8404, 0.0693, 0.9045], ["Hf", 0.097, 0.387, 0.8706], ["O", 0.225, 0.7358, 0.7016], ["La", 0.6699, 0.2039, 0.6816], ["O", 0.39, 0.8367, 0.9003], ["La", 0.5411, 0.4716, 0.6777], ["O", 0.1426, 0.8121, 0.6512], ["O", 0.5352, 0.5168, 0.9604], ["O", 0.1609, 0.9764, 0.7022], ["O", 0.9435, 0.5998, 0.8404], ["O", 0.9447, 0.6557, 0.7361], ["Hf", 0.1465, 0.6567, 0.8296], ["O", 0.8467, 0.1909, 0.9596], ["O", 0.1575, 0.8382, 0.9565], ["O", 0.6079, 0.7577, 0.8079], ["O", 0.7745, 0.1937, 0.8178], ["O", 0.9386, 0.4227, 0.7682], ["La", 0.1885, 0.9871, 0.8121], ["O", 0.2799, 0.3785, 0.8685], ["Hf", 0.4576, 0.6957, 0.7793], ["La", 0.7511, 0.697, 0.9335], ["O", 0.4394, 0.5209, 0.7697], ["O", 0.3837, 0.1331, 0.8468], ["O", 0.7719, 0.6306, 0.6502], ["O", 0.7045, 0.465, 0.7053], ["O", 0.9288, 0.8991, 0.7873], ["La", 0.3634, 0.4574, 0.9306], ["O", 0.5067, 0.8122, 0.7441], ["O", 0.3231, 0.1662, 0.7825], ["O", 0.0004, 0.0172, 0.6523], ["O", 0.3058, 0.1109, 0.6527], ["O", 0.7896, 0.1048, 0.7632], ["La", 0.2874, 0.3202, 0.7512], ["O", 0.0842, 0.7408, 0.7942], ["O", 0.5959, 0.1329, 0.901], ["O", 0.4682, 0.9766, 0.6537], ["Hf", 0.7523, 0.1742, 0.8652], ["La", 0.5508, 0.6621, 0.8578], ["Hf", 0.1384, 0.9834, 0.9343], ["O", 0.8213, 0.1482, 0.6531], ["Hf", 0.0044, 0.1928, 0.938], ["O", 0.0858, 0.4419, 0.8262], ["La", 0.9387, 0.6487, 0.6797], ["Hf", 0.4189, 0.9788, 0.8714], ["O", 0.0171, 0.1316, 0.7079], ["La", 0.8448, 0.4076, 0.9366], ["Hf", 0.5856, 0.0299, 0.7471]]}, "structure_after_r2scan": {"lattice_angstrom": [[9.567, 5.524, 0.0], [-9.567, 5.524, 0.0], [0.0, 0.0, 45.857]], "sites_fractional": [["Ga", 0.9997, 0.4998, 0.6126], ["Ga", 0.1617, 0.8305, 0.6118], ["Ga", 0.9979, 0.0006, 0.6122], ["Ga", 0.1663, 0.3287, 0.6116], ["Ga", 0.3342, 0.6711, 0.6122], ["Ga", 0.329, 0.1585, 0.6125], ["Ga", 0.4942, 0.499, 0.6018], ["Ga", 0.6649, 0.8386, 0.6133], ["Ga", 0.4948, 0.998, 0.614], ["Ga", 0.6621, 0.3372, 0.6119], ["Ga", 0.8261, 0.6652, 0.6124], ["Ga", 0.8307, 0.1681, 0.6127], ["N", 0.1657, 0.6662, 0.5978], ["N", 0.3303, 0.9961, 0.5977], ["N", 0.1661, 0.1634, 0.5976], ["N", 0.3273, 0.4998, 0.5968], ["N", 0.5005, 0.8368, 0.598], ["N", 0.4914, 0.3292, 0.5969], ["N", 0.6617, 0.6695, 0.5976], ["N", 0.8321, 0.0014, 0.598], ["N", 0.662, 0.1676, 0.5991], ["N", 0.832, 0.5008, 0.598], ["N", 0.9943, 0.8322, 0.5984], ["N", 0.0003, 0.3324, 0.5986], ["Ga", 0.1663, 0.6667, 0.5556], ["Ga", 0.3334, 0.999, 0.5555], ["Ga", 0.1667, 0.1659, 0.5554], ["Ga", 0.3298, 0.5002, 0.5541], ["Ga", 0.5005, 0.8346, 0.5558], ["Ga", 0.4988, 0.33, 0.5541], ["Ga", 0.669, 0.6701, 0.5544], ["Ga", 0.8335, 0.0006, 0.5557], ["Ga", 0.6657, 0.1659, 0.5562], ["Ga", 0.8338, 0.5002, 0.5557], ["Ga", 0.9998, 0.8337, 0.5557], ["Ga", 0.9996, 0.3331, 0.5558], ["N", 0.0, 0.5, 0.5413], ["N", 0.1667, 0.8333, 0.5413], ["N", 0.0, 0.0, 0.5413], ["N", 0.1667, 0.3333, 0.5413], ["N", 0.3333, 0.6667, 0.5413], ["N", 0.3333, 0.1667, 0.5413], ["N", 0.5, 0.5, 0.5413], ["N", 0.6667, 0.8333, 0.5413], ["N", 0.5, 0.0, 0.5413], ["N", 0.6667, 0.3333, 0.5413], ["N", 0.8333, 0.6667, 0.5413], ["N", 0.8333, 0.1667, 0.5413], ["Ga", 0.0, 0.5, 0.4986], ["Ga", 0.1667, 0.8333, 0.4986], ["Ga", 0.0, 0.0, 0.4986], ["Ga", 0.1667, 0.3333, 0.4986], ["Ga", 0.3333, 0.6667, 0.4986], ["Ga", 0.3333, 0.1667, 0.4986], ["Ga", 0.5, 0.5, 0.4986], ["Ga", 0.6667, 0.8333, 0.4986], ["Ga", 0.5, 0.0, 0.4986], ["Ga", 0.6667, 0.3333, 0.4986], ["Ga", 0.8333, 0.6667, 0.4986], ["Ga", 0.8333, 0.1667, 0.4986], ["N", 0.1667, 0.6667, 0.4846], ["N", 0.3333, 1.0, 0.4846], ["N", 0.1667, 0.1667, 0.4846], ["N", 0.3333, 0.5, 0.4846], ["N", 0.5, 0.8333, 0.4846], ["N", 0.5, 0.3333, 0.4846], ["N", 0.6667, 0.6667, 0.4846], ["N", 0.8333, 1.0, 0.4846], ["N", 0.6667, 0.1667, 0.4846], ["N", 0.8333, 0.5, 0.4846], ["N", 0.0, 0.8333, 0.4846], ["N", 1.0, 0.3333, 0.4846], ["Ga", 0.1667, 0.6667, 0.4419], ["Ga", 0.3333, 1.0, 0.4419], ["Ga", 0.1667, 0.1667, 0.4419], ["Ga", 0.3333, 0.5, 0.4419], ["Ga", 0.5, 0.8333, 0.4419], ["Ga", 0.5, 0.3333, 0.4419], ["Ga", 0.6667, 0.6667, 0.4419], ["Ga", 0.8333, 1.0, 0.4419], ["Ga", 0.6667, 0.1667, 0.4419], ["Ga", 0.8333, 0.5, 0.4419], ["Ga", 0.0, 0.8333, 0.4419], ["Ga", 1.0, 0.3333, 0.4419], ["N", 0.0, 0.5, 0.428], ["N", 0.1667, 0.8333, 0.428], ["N", 0.0, 0.0, 0.428], ["N", 0.1667, 0.3333, 0.428], ["N", 0.3333, 0.6667, 0.428], ["N", 0.3333, 0.1667, 0.428], ["N", 0.5, 0.5, 0.428], ["N", 0.6667, 0.8333, 0.428], ["N", 0.5, 0.0, 0.428], ["N", 0.6667, 0.3333, 0.428], ["N", 0.8333, 0.6667, 0.428], ["N", 0.8333, 0.1667, 0.428], ["Ga", 0.0, 0.5, 0.3853], ["Ga", 0.1667, 0.8333, 0.3853], ["Ga", 0.0, 0.0, 0.3853], ["Ga", 0.1667, 0.3333, 0.3853], ["Ga", 0.3333, 0.6667, 0.3853], ["Ga", 0.3333, 0.1667, 0.3853], ["Ga", 0.5, 0.5, 0.3853], ["Ga", 0.6667, 0.8333, 0.3853], ["Ga", 0.5, 0.0, 0.3853], ["Ga", 0.6667, 0.3333, 0.3853], ["Ga", 0.8333, 0.6667, 0.3853], ["Ga", 0.8333, 0.1667, 0.3853], ["N", 0.1667, 0.6667, 0.3713], ["N", 0.3333, 1.0, 0.3713], ["N", 0.1667, 0.1667, 0.3713], ["N", 0.3333, 0.5, 0.3713], ["N", 0.5, 0.8333, 0.3713], ["N", 0.5, 0.3333, 0.3713], ["N", 0.6667, 0.6667, 0.3713], ["N", 0.8333, 1.0, 0.3713], ["N", 0.6667, 0.1667, 0.3713], ["N", 0.8333, 0.5, 0.3713], ["N", 0.0, 0.8333, 0.3713], ["N", 1.0, 0.3333, 0.3713], ["H", 0.3333, 1.0, 0.3491], ["H", 0.1667, 0.1667, 0.3491], ["H", 0.3333, 0.5, 0.3491], ["H", 0.5, 0.8333, 0.3491], ["H", 0.6667, 0.6667, 0.3491], ["H", 0.6667, 0.1667, 0.3491], ["H", 0.8333, 0.5, 0.3491], ["H", 0.0, 0.8333, 0.3491], ["H", 1.0, 0.3333, 0.3491], ["Ga", 0.0101, 0.5045, 0.0007], ["Ga", 0.1682, 0.8346, 0.9985], ["Ga", 0.0012, 0.0028, 0.001], ["Ga", 0.1725, 0.3353, 0.002], ["Ga", 0.34, 0.6688, 0.9972], ["Ga", 0.3319, 0.1659, 0.0001], ["Ga", 0.5088, 0.5049, 0.9998], ["Ga", 0.6732, 0.8352, 0.0006], ["Ga", 0.5004, 0.0023, 0.9986], ["Ga", 0.664, 0.3315, 0.0011], ["Ga", 0.8387, 0.6595, 0.0009], ["Ga", 0.8369, 0.1716, 0.0006], ["N", 0.1757, 0.6734, 0.0134], ["N", 0.3341, 0.0001, 0.0135], ["N", 0.1688, 0.1661, 0.015], ["N", 0.3401, 0.5047, 0.0135], ["N", 0.5038, 0.8362, 0.0126], ["N", 0.4985, 0.3328, 0.014], ["N", 0.675, 0.669, 0.0146], ["N", 0.8373, 0.0053, 0.0144], ["N", 0.6674, 0.1659, 0.0138], ["N", 0.8361, 0.4923, 0.015], ["N", 0.0025, 0.8347, 0.0133], ["N", 0.0054, 0.3358, 0.0147], ["Ga", 0.1688, 0.6683, 0.056], ["Ga", 0.3334, 0.9997, 0.0561], ["Ga", 0.1672, 0.1665, 0.057], ["Ga", 0.3347, 0.5016, 0.0562], ["Ga", 0.4999, 0.8336, 0.0556], ["Ga", 0.4994, 0.3333, 0.0565], ["Ga", 0.6678, 0.667, 0.0566], ["Ga", 0.8339, 0.0008, 0.0567], ["Ga", 0.6665, 0.1661, 0.0564], ["Ga", 0.8336, 0.4986, 0.057], ["Ga", 0.0006, 0.8336, 0.0562], ["Ga", 0.0004, 0.3337, 0.0568], ["N", 0.0, 0.5, 0.0706], ["N", 0.1667, 0.8333, 0.0706], ["N", 0.0, 0.0, 0.0706], ["N", 0.1667, 0.3333, 0.0706], ["N", 0.3333, 0.6667, 0.0706], ["N", 0.3333, 0.1667, 0.0706], ["N", 0.5, 0.5, 0.0706], ["N", 0.6667, 0.8333, 0.0706], ["N", 0.5, 0.0, 0.0706], ["N", 0.6667, 0.3333, 0.0706], ["N", 0.8333, 0.6667, 0.0706], ["N", 0.8333, 0.1667, 0.0706], ["Ga", 0.0, 0.5, 0.1133], ["Ga", 0.1667, 0.8333, 0.1133], ["Ga", 0.0, 0.0, 0.1133], ["Ga", 0.1667, 0.3333, 0.1133], ["Ga", 0.3333, 0.6667, 0.1133], ["Ga", 0.3333, 0.1667, 0.1133], ["Ga", 0.5, 0.5, 0.1133], ["Ga", 0.6667, 0.8333, 0.1133], ["Ga", 0.5, 0.0, 0.1133], ["Ga", 0.6667, 0.3333, 0.1133], ["Ga", 0.8333, 0.6667, 0.1133], ["Ga", 0.8333, 0.1667, 0.1133], ["N", 0.1667, 0.6667, 0.1272], ["N", 0.3333, 1.0, 0.1272], ["N", 0.1667, 0.1667, 0.1272], ["N", 0.3333, 0.5, 0.1272], ["N", 0.5, 0.8333, 0.1272], ["N", 0.5, 0.3333, 0.1272], ["N", 0.6667, 0.6667, 0.1272], ["N", 0.8333, 1.0, 0.1272], ["N", 0.6667, 0.1667, 0.1272], ["N", 0.8333, 0.5, 0.1272], ["N", 0.0, 0.8333, 0.1272], ["N", 1.0, 0.3333, 0.1272], ["Ga", 0.1667, 0.6667, 0.1699], ["Ga", 0.3333, 1.0, 0.1699], ["Ga", 0.1667, 0.1667, 0.1699], ["Ga", 0.3333, 0.5, 0.1699], ["Ga", 0.5, 0.8333, 0.1699], ["Ga", 0.5, 0.3333, 0.1699], ["Ga", 0.6667, 0.6667, 0.1699], ["Ga", 0.8333, 1.0, 0.1699], ["Ga", 0.6667, 0.1667, 0.1699], ["Ga", 0.8333, 0.5, 0.1699], ["Ga", 0.0, 0.8333, 0.1699], ["Ga", 1.0, 0.3333, 0.1699], ["N", 0.0, 0.5, 0.1839], ["N", 0.1667, 0.8333, 0.1839], ["N", 0.0, 0.0, 0.1839], ["N", 0.1667, 0.3333, 0.1839], ["N", 0.3333, 0.6667, 0.1839], ["N", 0.3333, 0.1667, 0.1839], ["N", 0.5, 0.5, 0.1839], ["N", 0.6667, 0.8333, 0.1839], ["N", 0.5, 0.0, 0.1839], ["N", 0.6667, 0.3333, 0.1839], ["N", 0.8333, 0.6667, 0.1839], ["N", 0.8333, 0.1667, 0.1839], ["Ga", 0.0, 0.5, 0.2265], ["Ga", 0.1667, 0.8333, 0.2265], ["Ga", 0.0, 0.0, 0.2265], ["Ga", 0.1667, 0.3333, 0.2265], ["Ga", 0.3333, 0.6667, 0.2265], ["Ga", 0.3333, 0.1667, 0.2265], ["Ga", 0.5, 0.5, 0.2265], ["Ga", 0.6667, 0.8333, 0.2265], ["Ga", 0.5, 0.0, 0.2265], ["Ga", 0.6667, 0.3333, 0.2265], ["Ga", 0.8333, 0.6667, 0.2265], ["Ga", 0.8333, 0.1667, 0.2265], ["N", 0.1667, 0.6667, 0.2405], ["N", 0.3333, 1.0, 0.2405], ["N", 0.1667, 0.1667, 0.2405], ["N", 0.3333, 0.5, 0.2405], ["N", 0.5, 0.8333, 0.2405], ["N", 0.5, 0.3333, 0.2405], ["N", 0.6667, 0.6667, 0.2405], ["N", 0.8333, 1.0, 0.2405], ["N", 0.6667, 0.1667, 0.2405], ["N", 0.8333, 0.5, 0.2405], ["N", 0.0, 0.8333, 0.2405], ["N", 1.0, 0.3333, 0.2405], ["H", 0.3333, 1.0, 0.2627], ["H", 0.1667, 0.1667, 0.2627], ["H", 0.3333, 0.5, 0.2627], ["H", 0.5, 0.8333, 0.2627], ["H", 0.6667, 0.6667, 0.2627], ["H", 0.6667, 0.1667, 0.2627], ["H", 0.8333, 0.5, 0.2627], ["H", 0.0, 0.8333, 0.2627], ["H", 1.0, 0.3333, 0.2627], ["O", 0.1366, 0.1518, 0.9081], ["Hf", 0.2996, 0.9452, 0.6806], ["O", 0.4963, 0.02, 0.9581], ["La", 0.6066, 0.9299, 0.9282], ["O", 0.7231, 0.5049, 0.7797], ["O", 0.3526, 0.6701, 0.9563], ["O", 0.1404, 0.4379, 0.731], ["Hf", 0.8428, 0.0145, 0.6767], ["O", 0.3577, 0.6667, 0.651], ["O", 0.8514, 0.6214, 0.9628], ["O", 0.6265, 0.3493, 0.6501], ["O", 0.6717, 0.2973, 0.85], ["O", 0.0449, 0.2414, 0.7728], ["O", 0.6807, 0.8625, 0.6533], ["Hf", 0.1917, 0.1688, 0.6778], ["O", 0.4772, 0.0435, 0.7851], ["O", 0.8138, 0.8668, 0.8515], ["O", 0.1251, 0.0633, 0.8523], ["La", 0.8552, 0.6955, 0.8071], ["O", 0.8081, 0.8599, 0.7057], ["O", 0.1786, 0.3216, 0.9623], ["O", 0.2954, 0.6704, 0.7965], ["O", 0.0935, 0.3804, 0.9138], ["Hf", 0.3022, 0.2089, 0.877], ["O", 0.6021, 0.9857, 0.8572], ["O", 0.2043, 0.3274, 0.6511], ["Hf", 0.7907, 0.488, 0.8652], ["O", 0.5615, 0.6876, 0.9038], ["O", 0.8991, 0.3811, 0.8809], ["La", 0.201, 0.6835, 0.9264], ["O", 0.0067, 0.5035, 0.6525], ["O", 0.9798, 0.8739, 0.9068], ["O", 0.6787, 0.5606, 0.8437], ["O", 0.3174, 0.1443, 0.959], ["O", 0.9525, 0.181, 0.8557], ["O", 0.6962, 0.8461, 0.9613], ["La", 0.5061, 0.816, 0.6912], ["La", 0.8196, 0.0034, 0.8092], ["Hf", 0.9581, 0.3266, 0.7965], ["O", 0.4336, 0.5952, 0.7009], ["O", 0.0141, 0.0262, 0.9599], ["La", 0.1573, 0.6628, 0.7506], ["O", 0.4504, 0.3142, 0.9079], ["Hf", 0.958, 0.0056, 0.8785], ["O", 0.4687, 0.0313, 0.7107], ["O", 0.8819, 0.3779, 0.7118], ["O", 0.7823, 0.5351, 0.905], ["O", 0.3073, 0.0398, 0.9035], ["Hf", 0.7892, 0.4626, 0.7426], ["La", 0.5614, 0.2756, 0.802], ["O", 0.6369, 0.311, 0.9605], ["La", 0.1926, 0.4984, 0.6808], ["Hf", 0.4863, 0.1784, 0.9339], ["O", 0.2822, 0.8644, 0.8435], ["Hf", 0.9355, 0.2481, 0.732], ["O", 0.0411, 0.5201, 0.9613], ["O", 0.7524, 0.0847, 0.7082], ["O", 0.6367, 0.2641, 0.7478], ["O", 0.3444, 0.3094, 0.7019], ["La", 0.9776, 0.9089, 0.7351], ["O", 0.1954, 0.6032, 0.8712], ["O", 0.849, 0.067, 0.9061], ["Hf", 0.1054, 0.3948, 0.87], ["O", 0.2384, 0.7536, 0.7015], ["La", 0.6711, 0.223, 0.6824], ["O", 0.3967, 0.8495, 0.9014], ["La", 0.557, 0.5061, 0.6781], ["O", 0.1484, 0.8227, 0.6516], ["O", 0.5338, 0.5214, 0.9604], ["O", 0.1706, 0.9974, 0.7026], ["O", 0.9609, 0.6177, 0.8422], ["O", 0.9596, 0.6779, 0.7349], ["Hf", 0.1614, 0.6686, 0.83], ["O", 0.8524, 0.1938, 0.9599], ["O", 0.1613, 0.8427, 0.9571], ["O", 0.6288, 0.7833, 0.806], ["O", 0.7902, 0.2041, 0.8191], ["O", 0.9447, 0.4481, 0.7678], ["La", 0.2177, 0.0061, 0.8108], ["O", 0.2862, 0.3838, 0.8694], ["Hf", 0.4734, 0.7115, 0.7786], ["La", 0.7553, 0.7025, 0.9331], ["O", 0.4523, 0.5367, 0.7685], ["O", 0.3984, 0.1476, 0.8477], ["O", 0.7921, 0.6549, 0.6514], ["O", 0.7106, 0.4903, 0.7058], ["O", 0.9588, 0.9246, 0.7864], ["La", 0.3666, 0.466, 0.9294], ["O", 0.5051, 0.8409, 0.7462], ["O", 0.3355, 0.2113, 0.7858], ["O", 0.0051, 0.0305, 0.6525], ["O", 0.3128, 0.1231, 0.6527], ["O", 0.7857, 0.1316, 0.764], ["La", 0.2872, 0.3386, 0.7505], ["O", 0.1025, 0.755, 0.7949], ["O", 0.6072, 0.1472, 0.902], ["O", 0.4737, 0.9883, 0.6543], ["Hf", 0.7609, 0.1845, 0.8647], ["La", 0.5671, 0.6845, 0.8566], ["Hf", 0.1441, 0.9882, 0.9345], ["O", 0.821, 0.1634, 0.6526], ["Hf", 0.0107, 0.1971, 0.9378], ["O", 0.0881, 0.4496, 0.8259], ["La", 0.9504, 0.6434, 0.6794], ["Hf", 0.4291, 0.9902, 0.8719], ["O", 0.0259, 0.1564, 0.7066], ["La", 0.847, 0.4077, 0.9357], ["Hf", 0.5793, 0.0585, 0.7497]]}, "definitions": "The barrier for holes is the channel's valence edge less the insulator's, and that for electrons is the insulator's conduction edge less the channel's. By our own rule, the glass's valence edge passes over one filled level for every 20 anions, which in oxides usually puts it 0.2 to 0.7 eV under the highest, and with nitrogen can put it further. Its conduction edge passes over up to as many empty levels that are spread over fewer than ten atoms.", "run_times": ["r²SCAN and HSE06 on the channel's crystal (4 atoms): 11 s on 16 vCPUs (Intel Xeon).", "melt, quench and vibrations of the glass with PET-MAD, 6 runs (99 atoms): 818 to 2,254 s each on 4 vCPUs (AMD EPYC, Intel Xeon).", "r²SCAN relaxation of the glass in the DFT code, 6 runs (99 atoms): 129 to 934 s each on 16 vCPUs (AMD EPYC, Intel Xeon).", "levels of the glass in the DFT code, once with HSE06 and twice with dielectric-dependent PBE0, 6 runs (99 atoms): 466 to 1,230 s each on 16 vCPUs (AMD EPYC, Intel Xeon).", "melt and quench of the insulator on the channel with PET-MAD, 10 runs (276 atoms): 660 to 1,220 s each on 16 vCPUs (AMD EPYC, Intel Xeon).", "r²SCAN relaxation of the stack in the DFT code, 10 runs (366 atoms): 418 to 2,090 s each on 16 vCPUs (AMD EPYC, Intel Xeon)."]}